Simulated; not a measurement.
{"film": "amorphous SiO₂ with one OH group to six Si", "guest": "Ir", "method": "Plane-wave PAW DFT in our DFT code, at Γ, in fixed periodic cells with one added atom of the guest. Many starts were proposed by a learned potential, and r²SCAN found every structure here, with a cutoff of 330 eV, coarse grids and a held total spin. Energies are single points at those structures, with a free spin and the program's search for lower electronic states, in r²SCAN, r²SCAN+rVV10 and PBEsol at 570 eV, and in HSE06 and DD-PBE0 at 510 eV. (The cutoffs are smooth, and the program's warnings quote their upper ends, 10% higher.) Another method may prefer another site, spin or path than r²SCAN's. DD-PBE0 is PBE0 with 1/ε∞ of exact exchange, here 0.47. A full shell with a wide gap was tested for a magnetic state only in r²SCAN. There is no spin–orbit coupling, and no thermal or zero-point term. A cell's highest filled and lowest empty Kohn–Sham levels are given where they lie at the guest, shifted for its images, which can put them outside the gap.", "cells": "The film is modelled by 5 periodic cells, with no surface, which were chosen from 12 for a low energy and a wide gap. Each was built from chosen groups, with no dangling bond, by Wooten, Winer and Weaire's bond switching on our own rough springs, at a chosen 2.15 g/cm³, so its chemistry is assumed, and a deposited film has more defects. The learned potential PET-MAD-S 1.6 then relaxed each, with or without a brief anneal, and kept whichever of 60 or more local disturbances lowered it, and r²SCAN+rVV10 relaxed it to zero stress. This record uses 3 of them.", "check_against_measurements": "We found no measured energy of solution or charge level to check these against. Ten ions' bonds in silica, two silicate glasses and As₂Se₃ were a mean of 3.7% from those in X-ray absorption, and mostly too long, which missed our mark of 3%. The measured ions have compensating charges nearby, which these lack, and six are in a glass of another composition.", "known_errors": "Cells scatter by a median 0.14 eV, and in 10 trials another seed's first search moved the stablest energy by a mean of 0.15 eV (each about 6% of a typical one), and at worst by 0.65 eV. In cells four times as large, 9 energies at charge +1 moved by a mean of 0.02 eV (about 1%), 16 at +2 by 0.10 eV (2%), and 10 at higher charges by 0.25 eV (5%), and at worst by 0.53 eV. About a tenth of charged sites have a potential that is centred away from the guest, and can be further off. VASP's r²SCAN, at the same structures, differed from 21 energies of solution by a mean of 0.04 eV (1.5%). A search twice as hard found a site over 0.1 eV lower for 16 of 81 charges, and ended that much higher for 3. Real films have rarer and deeper sites, and other defects, than a few small cells do, and their density may differ.", "film_alone": {"atoms_in_a_cell": {"Si": 36, "O": 75, "H": 6}, "density_g_per_cm3": 2.2, "r²SCAN_permittivity_at_Γ_as_a_median_of_three_cells": {"static": 3.94, "optical": 2.13}, "gap_at_Γ_eV": {"r²SCAN": 6.36, "r²SCAN+rVV10": 6.23, "PBEsol": 5.64, "HSE06": 7.5, "DD-PBE0": 10.59}}, "definitions": "An energy of solution is that of moving one atom from its own crystal (fcc Ir, relaxed in each semilocal method on a dense mesh), or from the vacuum, to the lowest site found in a cell. Any electrons go to or from the middle of that method's gap. A real contact sets another Fermi level, and each eV higher adds the charge × 1 eV, so a negative energy needn't mean that the metal dissolves. A charge is the whole cell's, and needn't be the guest's oxidation state. Its images are corrected by Kumagai and Oba's scheme. Charges from −1 to +3 were tried. A learned potential relaxed over 100 starts in a cell, in its voids and its bonds, and at each charge r²SCAN relaxed the lowest few and some others. The guest replaces no atom, so a slow reaction with the film could end lower. A charge has values only if r²SCAN leaves no loose electron, hole or spin in the film in at least half of the cells, though the film's own bonds may take up or give a pair of electrons. A level under 0 or over the gap lies in a band. Two of the film's atoms count as bonded up to 0.33 Å over their covalent radii's sum, unless both are Si, Ge, B or P and they share two or more N, O or C neighbours. A bond is listed as broken or made only if their distance also changes by over 0.5 Å, and a metal's contacts with metals, Si or Ge aren't listed.", "stablest_charge_at_mid-gap": {"r²SCAN": "0", "r²SCAN+rVV10": "0", "PBEsol": "0", "HSE06": "0", "DD-PBE0": "0"}, "its_mean_energy_of_solution_eV": {"from_its_crystal": {"r²SCAN": 4.02, "r²SCAN+rVV10": 4.08, "PBEsol": 4.55}, "from_the_free_atom": {"r²SCAN": -3.08, "r²SCAN+rVV10": -3.5, "PBEsol": -3.83, "HSE06": -2.38, "DD-PBE0": -1.95}}, "references'_moments_μB": {"the_free_atom": 3.0}, "mean_charge_levels_over_the_valence_edge_eV": {"r²SCAN": {"+3/+2": -0.47, "+2/+1": 0.96, "+1/0": 2.43, "0/−1": 3.88}, "r²SCAN+rVV10": {"+3/+2": -0.42, "+2/+1": 0.96, "+1/0": 2.42, "0/−1": 3.88}, "PBEsol": {"+3/+2": -0.26, "+2/+1": 0.5, "+1/0": 2.29, "0/−1": 3.23}, "HSE06": {"+3/+2": 0.27, "+2/+1": 2.16, "+1/0": 3.37, "0/−1": 4.75}, "DD-PBE0": {"+3/+2": 1.8, "+2/+1": 4.45, "+1/0": 5.27, "0/−1": 6.79}}, "methods_agree_on": {"the_stablest_charge": true, "the_sign_from_its_crystal": true, "the_sign_from_the_free_atom": true}, "by_charge": {"−1": {"mean_from_its_crystal_eV": {"r²SCAN": 4.72, "r²SCAN+rVV10": 4.84, "PBEsol": 4.95}, "mean_from_the_free_atom_eV": {"r²SCAN": -2.38, "r²SCAN+rVV10": -2.74, "PBEsol": -3.42, "HSE06": -1.38, "DD-PBE0": -0.46}, "r²SCAN_lowest_sites": {"cell 1": {"from_its_crystal_eV": 4.94, "charge_correction_in_that_eV": 0.4, "film's_bonds_changed": {"broken": {"O–H": 1}}, "neighbours_Å": "H 1.53, O 1.96, O 2.10, Si 2.26, O 2.48", "guest's_Bader_charge_e": -0.05, "cell's_moment_μB": 0, "highest_filled_level": {"over_the_film's_valence_edge_eV": 4.14, "share_on_the_guest": 0.7}, "atoms_within_3.6_Å_of_the_guest_xyz": "H 1.28 -0.32 0.78; O -1.01 -1.64 0.37; O 0.94 1.86 -0.25; Si 1.28 0.75 -1.71; O -2.15 0.40 -1.16; Si -2.61 1.59 -0.14; Si -0.01 3.05 0.25; O -2.68 0.89 1.30; O 1.38 -0.56 -2.78; O -1.57 2.83 -0.19; Si -1.08 -3.05 1.04; O 2.92 0.97 -1.48; Si -2.51 -0.84 -2.17; O 0.65 1.87 -2.82; O -1.23 -1.20 -3.05"}, "cell 2": {"from_its_crystal_eV": 4.16, "charge_correction_in_that_eV": 0.4, "film's_bonds_changed": {"broken": {"Si–O": 1, "O–H": 1}}, "neighbours_Å": "H 1.54, O 2.04, O 2.04, Si 2.17, O 2.31", "guest's_Bader_charge_e": -0.02, "cell's_moment_μB": 0, "highest_filled_level": {"over_the_film's_valence_edge_eV": 4.46, "share_on_the_guest": 0.63}, "atoms_within_3.6_Å_of_the_guest_xyz": "H 1.38 0.02 0.69; O -1.10 -0.84 1.49; O 0.62 1.26 -1.48; Si 0.61 -1.96 -0.71; O -2.15 0.15 -0.82; H -2.65 -0.44 -0.24; O -0.31 -2.41 -2.03; Si -0.69 -0.84 3.01; O 2.20 -2.09 -1.18; Si 1.61 1.23 -2.70; O 0.37 -3.36 0.16; Si -2.48 0.48 -2.39"}, "cell 3": {"from_its_crystal_eV": 5.07, "charge_correction_in_that_eV": 0.43, "film's_bonds_changed": {"broken": {"O–H": 1}}, "neighbours_Å": "H 1.53, O 1.97, O 2.08, Si 2.24, O 2.40", "guest's_Bader_charge_e": -0.1, "cell's_moment_μB": 0, "highest_filled_level": {"over_the_film's_valence_edge_eV": 4.31, "share_on_the_guest": 0.69}, "atoms_within_3.6_Å_of_the_guest_xyz": "H 0.57 -1.36 0.43; O 1.55 0.17 -1.20; O -1.63 0.16 1.30; Si -1.74 -1.41 0.04; O -0.56 2.30 -0.37; Si -1.01 0.87 2.58; Si 3.01 -0.30 -0.80; O -1.62 -2.40 -1.30; O -1.22 1.29 -2.65; Si -1.75 2.25 -1.47; O -0.36 2.33 2.24; O -1.70 -2.53 1.26; Si -0.05 3.19 0.90; O 3.22 -0.80 0.74; O 0.09 0.05 3.43; O -3.32 -0.91 -0.23"}}}, "0": {"mean_from_its_crystal_eV": {"r²SCAN": 4.02, "r²SCAN+rVV10": 4.08, "PBEsol": 4.55}, "mean_from_the_free_atom_eV": {"r²SCAN": -3.08, "r²SCAN+rVV10": -3.5, "PBEsol": -3.83, "HSE06": -2.38, "DD-PBE0": -1.95}, "r²SCAN_lowest_sites": {"cell 1": {"from_its_crystal_eV": 4.21, "film's_bonds_changed": {"broken": {"O–H": 2}, "made": {"O–H": 1}}, "neighbours_Å": "H 1.55, O 1.93, H 1.99, O 2.11, O 2.30", "guest's_Bader_charge_e": 0.64, "cell's_moment_μB": 1.0, "guest's_Hirshfeld_moment_μB": 0.81, "highest_filled_level": {"over_the_film's_valence_edge_eV": 2.78, "share_on_the_guest": 0.63}, "lowest_empty_level": {"over_the_film's_valence_edge_eV": 4.08, "share_on_the_guest": 0.7}, "atoms_within_3.6_Å_of_the_guest_xyz": "H -0.15 -0.82 -1.31; O 1.92 -0.08 0.12; H -0.13 -1.87 0.67; O -2.07 0.16 0.37; O 0.14 1.19 1.97; H -2.20 1.09 0.67; O -0.48 -2.78 0.91; Si -0.21 2.67 1.40; Si 2.95 -1.25 0.52; O 0.86 3.12 0.29; O 0.60 2.34 -2.21; O -1.77 2.69 0.85; O -0.55 -1.08 3.18; Si 0.18 0.35 3.39; Si -3.43 -0.67 -0.12"}, "cell 2": {"from_its_crystal_eV": 3.61, "film's_bonds_changed": {"broken": {"Si–O": 1, "O–H": 1}}, "neighbours_Å": "H 1.55, O 1.94, O 1.94, Si 2.25, O 2.27", "guest's_Bader_charge_e": 0.43, "cell's_moment_μB": 1.0, "guest's_Hirshfeld_moment_μB": 0.68, "highest_filled_level": {"over_the_film's_valence_edge_eV": 2.36, "share_on_the_guest": 0.53}, "lowest_empty_level": {"over_the_film's_valence_edge_eV": 3.17, "share_on_the_guest": 0.59}, "atoms_within_3.6_Å_of_the_guest_xyz": "H 1.39 -0.05 0.68; O -0.93 -0.69 1.55; O 0.64 1.08 -1.48; Si 0.66 -2.05 -0.67; O -2.11 0.11 -0.82; H -2.76 -0.28 -0.23; O -0.29 -2.40 -1.95; O 2.23 -2.08 -1.11; Si -0.60 -0.85 3.10; Si 1.69 1.14 -2.70; O 0.40 -3.35 0.28; Si -2.46 0.46 -2.41"}, "cell 3": {"from_its_crystal_eV": 4.23, "film's_bonds_changed": {"broken": {"O–H": 1}}, "neighbours_Å": "H 1.54, O 1.90, O 2.15, O 2.49", "guest's_Bader_charge_e": 0.61, "cell's_moment_μB": 1.0, "guest's_Hirshfeld_moment_μB": 0.83, "highest_filled_level": {"over_the_film's_valence_edge_eV": 3.11, "share_on_the_guest": 0.7}, "lowest_empty_level": {"over_the_film's_valence_edge_eV": 4.35, "share_on_the_guest": 0.75}, "atoms_within_3.6_Å_of_the_guest_xyz": "H 0.84 -1.28 0.16; O 1.23 1.08 -0.97; O -1.61 -1.13 0.86; O -0.99 2.23 -0.48; Si -2.55 -1.57 -0.45; O 1.15 0.95 2.71; O -3.00 -0.29 -1.34; Si 2.65 1.03 -1.68; O -1.32 1.12 -2.85; Si -1.96 -1.09 2.50; Si -0.98 2.49 -2.09; O -1.71 -2.59 -1.40; O -0.81 2.66 2.08; O -0.59 -0.94 3.35; Si 0.78 2.47 2.41; Si -1.54 3.17 0.73"}}}, "+1": {"mean_from_its_crystal_eV": {"r²SCAN": 4.77, "r²SCAN+rVV10": 4.78, "PBEsol": 5.08}, "mean_from_the_free_atom_eV": {"r²SCAN": -2.33, "r²SCAN+rVV10": -2.8, "PBEsol": -3.29, "HSE06": -2.0, "DD-PBE0": -1.93}, "r²SCAN_lowest_sites": {"cell 1": {"from_its_crystal_eV": 4.49, "charge_correction_in_that_eV": 0.36, "film's_bonds_changed": {"broken": {"O–H": 1}}, "neighbours_Å": "H 1.52, O 2.01, O 2.07, O 2.09, O 2.12", "guest's_Bader_charge_e": 0.99, "cell's_moment_μB": 0, "highest_filled_level": {"over_the_film's_valence_edge_eV": 1.43, "share_on_the_guest": 0.61}, "lowest_empty_level": {"over_the_film's_valence_edge_eV": 4.73, "share_on_the_guest": 0.58}, "atoms_within_3.6_Å_of_the_guest_xyz": "H -0.41 -1.46 0.17; O -1.01 0.73 1.57; O 1.83 -0.48 0.85; O -1.90 0.45 -0.74; O 1.05 -0.63 -1.72; Si -2.45 0.52 0.89; H 1.64 0.05 -2.09; O 1.78 2.03 1.38; O -1.30 -1.64 -2.33; Si -2.26 -0.36 -2.14; Si 2.40 0.68 1.93; Si 0.27 -1.72 -2.71; Si 2.45 -2.04 0.89; O -3.03 -0.96 1.14; O -0.16 3.40 0.32; O -0.99 -3.44 0.28"}, "cell 2": {"from_its_crystal_eV": 4.97, "charge_correction_in_that_eV": 0.4, "film's_bonds_changed": {"broken": {"Si–O": 1, "O–H": 1}}, "neighbours_Å": "H 1.56, O 1.85, O 1.86, O 2.28, Si 2.39", "guest's_Bader_charge_e": 0.82, "cell's_moment_μB": 2.0, "guest's_Hirshfeld_moment_μB": 1.19, "highest_filled_level": {"over_the_film's_valence_edge_eV": -0.27, "share_on_the_guest": 0.44}, "lowest_empty_level": {"over_the_film's_valence_edge_eV": 1.36, "share_on_the_guest": 0.52}, "atoms_within_3.6_Å_of_the_guest_xyz": "H 1.37 0.05 0.74; O -0.84 -0.71 1.49; O 0.69 0.90 -1.47; O -2.10 -0.02 -0.89; Si 0.65 -2.18 -0.73; H -2.79 -0.39 -0.32; O -0.36 -2.38 -1.96; O 2.20 -2.08 -1.12; Si -0.60 -0.87 3.11; O 0.35 -3.40 0.28; Si 1.70 1.08 -2.77; Si -2.48 0.42 -2.46"}, "cell 3": {"from_its_crystal_eV": 4.87, "charge_correction_in_that_eV": 0.37, "film's_bonds_changed": {"broken": {"O–H": 1}}, "neighbours_Å": "H 1.53, O 1.99, O 2.05, O 2.18, O 2.43, O 2.58", "guest's_Bader_charge_e": 1.08, "cell's_moment_μB": 0, "highest_filled_level": {"over_the_film's_valence_edge_eV": 1.07, "share_on_the_guest": 0.57}, "lowest_empty_level": {"over_the_film's_valence_edge_eV": 3.19, "share_on_the_guest": 0.63}, "atoms_within_3.6_Å_of_the_guest_xyz": "H 0.39 -0.69 -1.30; O 1.91 0.50 0.26; O 0.28 1.91 -0.71; O -2.11 -0.45 -0.34; O -0.69 -2.18 0.83; O -0.82 1.34 2.04; H -0.43 2.23 -1.29; Si -2.19 -2.04 0.12; Si -2.99 0.93 -0.74; Si 3.21 -0.36 0.57; O -2.57 2.10 0.29; Si 1.79 2.73 -0.88; H -2.03 0.77 -2.80; O -2.45 1.39 -2.19"}}}, "+2": {"mean_from_its_crystal_eV": {"r²SCAN": 6.99, "r²SCAN+rVV10": 6.93, "PBEsol": 7.4}, "mean_from_the_free_atom_eV": {"r²SCAN": -0.11, "r²SCAN+rVV10": -0.64, "PBEsol": -0.98, "HSE06": -0.41, "DD-PBE0": -1.09}, "r²SCAN_lowest_sites": {"cell 1": {"from_its_crystal_eV": 6.64, "charge_correction_in_that_eV": 1.5, "film's_bonds_changed": "none", "neighbours_Å": "O 2.04, O 2.04, O 2.08, O 2.11", "guest's_Bader_charge_e": 1.16, "cell's_moment_μB": 1.0, "guest's_Hirshfeld_moment_μB": 0.89, "highest_filled_level": {"over_the_film's_valence_edge_eV": -0.26, "share_on_the_guest": 0.78}, "lowest_empty_level": {"over_the_film's_valence_edge_eV": 1.16, "share_on_the_guest": 0.82}, "atoms_within_3.6_Å_of_the_guest_xyz": "O 1.79 -0.54 0.81; O 1.00 -0.60 -1.68; O -1.16 0.81 1.52; O -1.89 0.53 -0.79; H 1.65 0.05 -2.01; Si -2.61 0.63 0.73; O 1.72 1.97 1.14; H -1.12 0.84 2.50; Si 2.33 0.68 1.85; O -1.30 -1.61 -2.25; Si -2.27 -0.32 -2.19; O -0.84 -3.04 0.53; Si 0.25 -1.71 -2.71; Si 2.47 -2.09 0.86; H -0.81 -3.24 -0.41; O -3.09 -0.85 1.06"}, "cell 2": {"from_its_crystal_eV": 7.02, "charge_correction_in_that_eV": 1.6, "film's_bonds_changed": "none", "neighbours_Å": "O 2.10, O 2.12, O 2.15, O 2.18", "guest's_Bader_charge_e": 1.18, "cell's_moment_μB": 1.0, "guest's_Hirshfeld_moment_μB": 0.92, "highest_filled_level": {"over_the_film's_valence_edge_eV": -0.6, "share_on_the_guest": 0.74}, "lowest_empty_level": {"over_the_film's_valence_edge_eV": 0.72, "share_on_the_guest": 0.85}, "atoms_within_3.6_Å_of_the_guest_xyz": "O -1.36 -0.42 1.54; O 1.37 0.53 -1.52; O 1.09 1.39 1.22; O -0.98 -1.52 -1.21; H -1.21 0.22 2.26; H 2.22 0.09 -1.36; O 2.24 -0.84 1.99; O -1.55 0.51 -2.68; Si 1.75 0.61 2.56; O -1.01 -2.90 0.96; Si -1.47 -1.08 -2.76; O 0.45 3.31 -0.38; Si -1.61 -2.02 2.16; Si -1.60 -2.95 -0.54; Si 1.34 3.07 0.91; O -1.93 2.66 -1.32; Si 1.38 1.50 -2.94"}, "cell 3": {"from_its_crystal_eV": 7.31, "charge_correction_in_that_eV": 1.53, "film's_bonds_changed": "none", "neighbours_Å": "O 2.08, O 2.08, O 2.14, O 2.16, O 2.60", "guest's_Bader_charge_e": 1.1, "cell's_moment_μB": 1.0, "guest's_Hirshfeld_moment_μB": 0.85, "highest_filled_level": {"over_the_film's_valence_edge_eV": -0.5, "share_on_the_guest": 0.76}, "lowest_empty_level": {"over_the_film's_valence_edge_eV": 1.34, "share_on_the_guest": 0.78}, "atoms_within_3.6_Å_of_the_guest_xyz": "O -0.31 -1.82 0.95; O 0.72 1.72 -0.92; O 1.24 -1.52 -0.85; O -1.60 1.21 0.81; O -2.32 -0.34 -1.14; H 0.21 2.55 -0.88; O 2.48 0.94 0.83; Si -2.82 0.12 0.34; Si 0.48 -2.81 -0.10; Si 2.37 1.44 -0.71; Si -1.49 -1.90 2.14; O -2.70 -1.07 1.43; O 2.71 0.30 -1.79; Si 2.40 -1.24 -2.08; Si -1.49 2.15 2.25; O -0.50 1.33 3.18"}}}, "+3": {"mean_from_its_crystal_eV": {"r²SCAN": 10.64, "r²SCAN+rVV10": 10.47, "PBEsol": 10.47}, "mean_from_the_free_atom_eV": {"r²SCAN": 3.54, "r²SCAN+rVV10": 2.89, "PBEsol": 2.1, "HSE06": 3.07, "DD-PBE0": 2.4}, "r²SCAN_lowest_sites": {"cell 1": {"from_its_crystal_eV": 10.13, "charge_correction_in_that_eV": 3.48, "film's_bonds_changed": "none", "neighbours_Å": "O 2.03, O 2.07, O 2.08, O 2.09, O 2.15, O 2.26", "guest's_Bader_charge_e": 1.56, "cell's_moment_μB": 0, "lowest_empty_level": {"over_the_film's_valence_edge_eV": 0.01, "share_on_the_guest": 0.63}, "atoms_within_3.6_Å_of_the_guest_xyz": "O 1.70 -0.64 0.90; O 1.02 -0.44 -1.75; O -1.25 0.80 1.46; O -1.71 0.75 -0.95; O -0.76 -2.01 0.00; O 1.18 1.84 0.56; H -1.16 -2.15 -0.89; H 1.69 0.21 -2.02; Si 2.21 0.86 1.47; Si -2.59 1.06 0.47; H -1.15 1.15 2.38; O -1.25 -1.31 -2.54; Si -2.16 0.03 -2.43; Si 0.32 -1.43 -2.98; Si 2.71 -1.95 0.40; O -3.41 -0.27 0.68"}, "cell 2": {"from_its_crystal_eV": 10.87, "charge_correction_in_that_eV": 3.53, "film's_bonds_changed": "none", "neighbours_Å": "O 2.03, O 2.10, O 2.13, O 2.13, O 2.25, O 2.27", "guest's_Bader_charge_e": 1.52, "cell's_moment_μB": 0, "lowest_empty_level": {"over_the_film's_valence_edge_eV": -0.1, "share_on_the_guest": 0.63}, "atoms_within_3.6_Å_of_the_guest_xyz": "O 0.37 1.39 -1.44; O -2.10 0.04 -0.08; O 0.33 1.66 1.29; O 1.95 -0.86 -0.11; O 0.33 -1.28 -1.83; O -0.92 -1.03 1.80; H -0.43 1.79 -1.83; H 2.71 -0.40 0.29; Si 2.00 -1.11 -1.81; Si -2.48 -1.05 1.18; O 2.55 1.76 -0.18; Si 2.04 1.70 -1.71; Si -2.83 0.32 -1.61; Si 1.82 2.56 1.04; Si -1.04 2.66 1.68; O -2.04 -0.60 -2.64; O 2.47 0.31 -2.40; O -1.55 3.15 0.25; Si -0.83 -1.57 -3.06; O -2.40 1.86 -1.84"}, "cell 3": {"from_its_crystal_eV": 10.93, "charge_correction_in_that_eV": 3.57, "film's_bonds_changed": "none", "neighbours_Å": "O 2.09, O 2.09, O 2.09, O 2.11, O 2.13, O 2.23", "guest's_Bader_charge_e": 1.51, "cell's_moment_μB": 0, "lowest_empty_level": {"over_the_film's_valence_edge_eV": 0.11, "share_on_the_guest": 0.62}, "atoms_within_3.6_Å_of_the_guest_xyz": "O -1.66 0.97 0.81; O 0.91 -0.44 1.83; O 1.55 -0.92 -1.06; O -0.28 -2.08 -0.22; O 0.50 2.02 0.47; O -1.35 0.63 -1.66; H 0.64 0.22 2.49; H -0.97 -2.57 0.25; Si -0.82 2.26 1.51; Si 1.39 -2.48 -0.40; Si -2.56 1.19 -0.63; Si 1.84 -0.56 -2.72; O 0.48 0.07 -3.30; O 2.17 -2.46 0.99; Si 2.09 2.68 0.56; Si 1.63 -1.91 2.41; Si -0.78 1.06 -3.25; O -0.41 1.81 2.98"}}}}, "doubts": ["Some of these results are doubtful; see the notes after them."], "notes_on_the_results": {"doubts": ["At charge +1 in cell 3, the film ends 0.06 eV lower in r²SCAN once the guest is taken out again, and that gain isn't counted.", "At charge +1, the cells' sites rank quite differently in DD-PBE0 than in r²SCAN, so the mean there is probably too high, and its levels unsure."]}, "run_times": ["the guest's starting places, by geometry alone, 3 runs: 13 s each on 4 vCPUs (Intel Xeon).", "relaxations with a learned potential, and not DFT, 30 runs (118 atoms): 4 to 32 s each on one shared H100.", "relaxations at each charge, in r²SCAN at the searches' cutoff, in our DFT code, 3 runs (118 atoms): 256 to 274 s each on one H100.", "relaxations at each charge, in r²SCAN at the searches' cutoff, in our DFT code, 2 runs (118 atoms): 1,258 to 3,330 s each on 4 vCPUs (AMD EPYC 9755).", "single points in r²SCAN, then r²SCAN+rVV10, then PBEsol, with the search for lower states, in our DFT code, 18 runs (117 to 118 atoms): 43 to 307 s each on 8 vCPUs (AMD EPYC, AMD EPYC 9755, Intel Xeon).", "single points in HSE06, then DD-PBE0, with the search for lower states, in our DFT code, 3 runs (117 atoms): 13 to 15 s each on one H200.", "single points in HSE06, then DD-PBE0, with the search for lower states, in our DFT code, 15 runs (118 atoms): 29 to 46 s each on one H100.", "relaxations of the film with the guest taken out, in r²SCAN at the searches' cutoff, in our DFT code, 3 runs (117 atoms): 530 to 886 s each on 4 vCPUs (AMD EPYC 9755).", "single points in r²SCAN, with the search for lower states, in our DFT code, 3 runs (117 atoms): 78 to 232 s each on 8 vCPUs (AMD EPYC 9755).", "the free atom in r²SCAN, in our DFT code (1 atoms): 272 s on 8 vCPUs (AMD EPYC).", "the free atom in r²SCAN+rVV10, in our DFT code (1 atoms): 353 s on 8 vCPUs (AMD EPYC).", "the free atom in PBEsol, in our DFT code (1 atoms): 389 s on 8 vCPUs (AMD EPYC).", "the free atom in HSE06, in our DFT code (1 atoms): 138 s on 8 vCPUs (AMD EPYC).", "the free atom in DD-PBE0, in our DFT code (1 atoms): 139 s on 8 vCPUs (AMD EPYC).", "the guest's own crystal, relaxed in r²SCAN, in our DFT code (1 atoms): 13 s on 8 vCPUs (AMD EPYC).", "the guest's own crystal, relaxed in r²SCAN+rVV10, in our DFT code (1 atoms): 15 s on 8 vCPUs (AMD EPYC).", "the guest's own crystal, relaxed in PBEsol, in our DFT code (1 atoms): 10 s on 8 vCPUs (AMD EPYC)."]}